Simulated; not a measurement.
{"formula": "KF", "space_group": "Fm-3m", "property": "sound speeds, the Debye temperature, and rough estimates of the thermal conductivity", "method": {"name": "Christoffel's equation for sound, starting from the crystal as relaxed in AM05", "program": "VASP 6.6.1", "run_in": "AM05", "by_quantity": ["Debye temperature, longitudinal speed of sound, transverse speed of sound: AM05, from the elastic constants"], "in_general": "The elastic constants, from strained cells in the ground state's own method, give the speeds and the Debye temperature. Cahill's model gives the conductivity of a glass, and Slack's formula a rough one for the crystal, with no scattering calculated and the anharmonicity guessed from Poisson's ratio. In our test on 51 measured crystals, with r²SCAN's elastic constants, Slack's was typically off by a factor of 2.6, either way. The ground state's own program gives the stresses. Our own scripts fit the elastic constants to them, and apply the published formulas."}, "values": {"longitudinal_sound_speed_of_a_polycrystal_in_km/s": 4.54, "shear_sound_speed_of_a_polycrystal_in_km/s": 2.61, "Debye_mean_of_the_sound_speeds_in_km/s": 2.89, "highest_sound_speed_in_any_direction_in_km/s": 4.84, "lowest_sound_speed_in_any_direction_in_km/s": 2.39, "acoustic_impedance_of_a_polycrystal_in_MRayl": 11.3, "Debye_temperature_from_the_elastic_constants_in_K": 320, "least_lattice_thermal_conductivity_at_300_K_by_Cahill's_model_in_W/(m_K)": 0.7, "lattice_thermal_conductivity_at_300_K_by_Slack's_formula_in_W/(m_K)": 7.4}, "structure": {"cell": {"a": 5.373}, "sites": [["K", "4a", 0, 0, 0], ["F", "4b", 0.5, 0.5, 0.5]], "relaxed_in": "AM05", "starting_structure": "a measured one from the Crystallography Open Database"}, "notes_on_the_results": {"notes": ["Sound, from the elastic constants by VASP's AM05: in a polycrystal 4.54 km/s lengthwise and 2.61 in shear, from a bulk modulus of 28.8 GPa, a shear modulus of 16.9 GPa and a density of 2.49 g/cm³. Its acoustic impedance is 11.3 MRayl.", "The three waves' speeds in km/s are 4.84, 2.39 and 2.39 along a. Over all directions they range from 2.39 to 4.84.", "Debye temperature: 320 K, from a mean speed of 2.89 km/s, which is over the single crystal's directions and weights the slowest waves most.", "Cahill's model gives 0.70 W/(m K) at 300 K for the conductivity that its lattice would have as a glass, which is roughly the least that it could have.", "Slack's formula gives 7.4 W/(m K) at 300 K, for 2 atoms in the primitive cell and a Grüneisen parameter of 1.52, which is only guessed from Poisson's ratio, 0.25. No scattering of phonons was calculated."]}, "run_times": {"this_calculation": ["The learned potential PET-OMat, finite-difference Hessian to precondition DFT's relaxation, 2 runs (2 atoms): 1 s each on 4 vCPUs (AMD EPYC).", "VASP, AM05 relaxation in a fixed cell for the elastic constants, 2 runs (2 atoms, 8×8×8 k-mesh, 1 step): 14 to 15 s each on 16 vCPUs.", "Together these used 7.9 vCPU-minutes."]}}